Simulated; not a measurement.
{"series": "P in place of Si at the grain boundaries of TiSi2 (C54)", "what_changes": "the boundary", "about": "These values are gathered from the members' own records, and the series may have further members that aren't given here. A pair of members is compared in the methods that have both. The methods disagree on it if two put it in opposite orders, each by more than any stated margin, and it's otherwise too close to tell if one is within that margin. Signs are counted likewise. A percentage is null where the mean size is within the margin. Agreement between methods doesn't show that they're right.", "quantities": [{"quantity": "segregation energy, in eV: the guest's lowest form at the boundary less its lowest in the bulk, so negative where it's bound", "methods_and_checks": ["r²SCAN relaxations, from a learned potential's search, with the other methods as single points on those structures, scaled to their own lattices. They're at 0 K, with one guest in a small periodic cell. A guest is kept to its named sort of site, in the bulk too, though it may prefer another. In our tests on 6 cases in conducting compounds, twice the area moved the lowest segregation energy by 0.03 eV on average (3% of the mean size, and at most 0.05 eV), and the change in the work of separation by 0.02 eV on average (2% of the mean size, and at most 0.03 eV). Harder searches on other potentials found a form over 0.05 eV lower, in the bulk or at the boundary, in 1 of 20 random cases, and on the faces in 1 of 20. The wider cells were of NiAl, RuAl and TiN, the searches were in those, ZrN and TaN, and neither had a silicide or an antisite. Too few measurements could be compared to pass or fail our segregation energies in conducting compounds. Against the only one, a loosely measured free energy in NiAl, r²SCAN bound the guest too strongly, by 438% of the measured size."], "members": [{"member": "(011) twin boundary", "r²SCAN": 0.03, "PBEsol": 0.04, "RPBE": 0.03}, {"member": "(101) twin boundary", "r²SCAN": 0.1, "PBEsol": 0.08, "RPBE": 0.08}, {"member": "(131) twin boundary", "r²SCAN": -0.1, "PBEsol": -0.08, "RPBE": -0.1}, {"member": "(113) twin boundary", "r²SCAN": -0.2, "PBEsol": -0.2, "RPBE": -0.19}], "agreement": {"margin": 0.05, "all methods": {"on_each_member's_sign": {"agree": 3, "disagree": 0, "too_close_to_tell": 1}, "on_each_pair's_order": {"agree": 5, "disagree": 0, "too_close_to_tell": 1}}, "PBEsol against r²SCAN": {"on_each_member's_sign": {"agree": 3, "disagree": 0, "too_close_to_tell": 1}, "on_each_pair's_order": {"agree": 5, "disagree": 0, "too_close_to_tell": 1}, "mean_difference": 0.0025, "mean_absolute_difference_as_percent_of_the_mean_size": 11.6, "mean_absolute_difference_in_changes_between_members_as_percent_of_their_mean_size": 12.6}, "RPBE against r²SCAN": {"on_each_member's_sign": {"agree": 3, "disagree": 0, "too_close_to_tell": 1}, "on_each_pair's_order": {"agree": 5, "disagree": 0, "too_close_to_tell": 1}, "mean_difference": -0.0025, "mean_absolute_difference_as_percent_of_the_mean_size": 7.0, "mean_absolute_difference_in_changes_between_members_as_percent_of_their_mean_size": 8.7}}}, {"quantity": "change in the ideal work of separation, in eV for each guest, when the boundary is parted into two free faces, with the guest in its lowest form on or just under either face", "methods_and_checks": ["r²SCAN relaxations, from a learned potential's search, with the other methods as single points on those structures, scaled to their own lattices. They're at 0 K, with one guest in a small periodic cell. A guest is kept to its named sort of site, in the bulk too, though it may prefer another. In our tests on 6 cases in conducting compounds, twice the area moved the lowest segregation energy by 0.03 eV on average (3% of the mean size, and at most 0.05 eV), and the change in the work of separation by 0.02 eV on average (2% of the mean size, and at most 0.03 eV). Harder searches on other potentials found a form over 0.05 eV lower, in the bulk or at the boundary, in 1 of 20 random cases, and on the faces in 1 of 20. The wider cells were of NiAl, RuAl and TiN, the searches were in those, ZrN and TaN, and neither had a silicide or an antisite. Too few measurements could be compared to pass or fail our changes to cohesion in conducting compounds. r²SCAN had the right sign for 0 of 2 guests that mechanical tests find to strengthen NiAl's boundaries, or for 2 of 2 with the guest left where the cut finds it. No other compound was checked."], "members": [{"member": "(011) twin boundary", "r²SCAN": -0.78, "PBEsol": -0.86, "RPBE": -0.81}, {"member": "(101) twin boundary", "note": "The host's moves on the faces count from a stored cell, which moves by up to 0.6 Å with no guest. In r²SCAN, on the faces, the cell without the guest is magnetic, which may be an artefact.", "r²SCAN": -0.72, "PBEsol": -0.41, "RPBE": -0.66}, {"member": "(131) twin boundary", "r²SCAN": -0.37, "PBEsol": -0.31, "RPBE": -0.38}, {"member": "(113) twin boundary", "note": "So its faces are metastable, and the value of a guest that disturbs them is unsure by up to about 0.5 eV. ", "r²SCAN": -0.67, "PBEsol": -0.54, "RPBE": -0.64}], "agreement": {"margin": 0.05, "all methods": {"on_each_member's_sign": {"agree": 4, "disagree": 0}, "on_each_pair's_order": {"agree": 5, "disagree": 0, "too_close_to_tell": 1}}, "PBEsol against r²SCAN": {"on_each_member's_sign": {"agree": 4, "disagree": 0}, "on_each_pair's_order": {"agree": 5, "disagree": 0, "too_close_to_tell": 1}, "mean_difference": 0.105, "mean_absolute_difference_as_percent_of_the_mean_size": 22.8, "mean_absolute_difference_in_changes_between_members_as_percent_of_their_mean_size": 96.9}, "RPBE against r²SCAN": {"on_each_member's_sign": {"agree": 4, "disagree": 0}, "on_each_pair's_order": {"agree": 5, "disagree": 0, "too_close_to_tell": 1}, "mean_difference": 0.0125, "mean_absolute_difference_as_percent_of_the_mean_size": 5.1, "mean_absolute_difference_in_changes_between_members_as_percent_of_their_mean_size": 24.2}}}]}